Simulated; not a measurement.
{"formula": "CaNiGe2O6", "space_group": "P2_1/c", "property": "refractive index and optical absorption", "method": {"name": "r²SCAN+U by independent particles, moved to HSE06's gap, without excitons, local fields, phonons or spin–orbit coupling", "program": "dft", "known_error": "We have no test on magnets, and in our tests on 54 other crystals with direct gaps over 1.2 eV, it missed the refractive index measured below the gap by 3% on average."}, "notes": ["In a magnet one shift for all transitions is crude, and those within an ion's own shell, which colour many such crystals, are missing.", "The onsets share the error of HSE06's gap. In our tests on 44 magnetic insulators of 3d metals, HSE06 missed the measured gap, mostly an edge of absorption, by 0.7 eV on average, and was usually too wide.", "The remaining notes are on the crystal's structure and ground state.", "In our tests on oxides of divalent Mn or Ni, the gap in r²SCAN with a U was mostly too narrow, by up to 1.8 eV.", "r²SCAN+U can choose the wrong magnetic order, or give one to a crystal that really has none."], "caution": "The crystal's structure or ground state is in some doubt; see the notes after the results.", "structure": {"cell": {"a": 10.133, "b": 8.957, "c": 5.273, "beta": 103.32}, "sites": [["Ca", "4e", 0.2317, 0.0509, 0.033], ["Ni", "4e", 0.2608, 0.6642, 0.0363], ["Ge", "4e", 0.0159, 0.149, 0.3984], ["Ge", "4e", 0.4611, 0.1505, 0.6888], ["O", "4e", 0.0889, 0.5261, 0.8555], ["O", "4e", 0.1068, 0.2436, 0.6833], ["O", "4e", 0.1468, 0.669, 0.3047], ["O", "4e", 0.3739, -0.0027, 0.7539], ["O", "4e", 0.3628, 0.6542, 0.7449], ["O", "4e", 0.3964, 0.2003, 0.3546]], "relaxed_in": "r²SCAN+U (U = 2.4 eV on Ni)", "starting_structure": "a calculated one from the Materials Project"}, "values": {"refractive_index_at_long_wavelengths": 1.84, "electronic_permittivity": 3.39, "refractive_index_at_589_nm": 1.87, "refractive_index_at_589_nm_by_polarisation": {"perpendicular to the ab plane": 1.86, "along b": 1.86, "along a": 1.89}, "birefringence_at_long_wavelengths": 0.028, "birefringence_at_589_nm": 0.03, "abbe_number": 43, "onset_of_direct_absorption_at_1_per_μm_eV": 5.04, "onset_above_band_gap_eV": 0.83, "onset_of_direct_absorption_at_10_per_μm_eV": 5.61, "direct_absorption_at_589_nm_per_μm": 0, "efficiency_of_an_ideal_solar_cell_0.5_μm_thick_by_direct_absorption_percent": 0.0}, "ground_state": {"method": "r²SCAN+U", "program": "dft", "energy_above_hull_meV_per_atom": 22, "magnetic_order": "antiferromagnetic"}, "notes_on_the_results": {"notes": ["Every transition is moved up by 1.06 eV, which makes the least direct gap 4.22 eV, as in HSE06. That is also its band gap.", "The transition across r²SCAN+U's least direct gap, at Γ, is weak: its Kane energy 2|p|²/m is 0.02 eV, as a mean over polarisations. The first transition at that point whose mean Kane energy is 1 eV or more lies 1.00 eV higher.", "Direct absorption that is under 1 per μm, but can still matter in a thick piece, begins at the least direct gap of 4.22 eV.", "Some polarisation reaches 1 per μm at 4.95 eV, and at 5.10 eV all of them do, a spread of 0.15 eV. The first polarisation lies at 43° from c and the last at 37° from a, 83° apart.", "The remaining notes are on the crystal's structure and ground state.", "Started from a learned potential's guess instead, DFT relaxes the crystal into another form, with space group C2/c and 11.78 Å³ per atom, which is 16 meV per atom lower.", "Another structure of this formula, one from the Materials Project in space group C2/c, lies 16 meV per atom below the crystal."]}, "run_times": {"this_property": ["HSE06 single point with band energies (40 atoms, 16 k-points, bands at 4 k-points, spin-polarised): 2.0 min on 32 vCPUs (Intel Xeon).", "r²SCAN+U single point with independent-particle optics (40 atoms, 84 k-points, 331 bands, k·p interpolation between the k-points, spin-polarised): 8.2 min on 16 vCPUs (Intel Xeon).", "r²SCAN+U single point with independent-particle optics (40 atoms, 84 k-points, 1 k-point for the optics, 99 empty bands, spin-polarised): 7.7 min on 16 vCPUs (Intel Xeon).", "Together these used 5.3 vCPU-hours."]}}